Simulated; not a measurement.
{"formula": "CsMnF4", "space_group": "P4/n", "property": "phonon spectrum", "method": {"name": "harmonic phonons by finite displacements in r²SCAN+U", "program": "The DFT code for the forces and phonopy 4.13 for the interpolation, with our own scripts for the force constants and sums", "known_error": "In our tests of r²SCAN on magnetic insulators, mostly with a U, the highest optical frequency at Γ, without any longitudinal shift, was typically 1% from the measured one and at worst 35% (17 crystals), and the entropy, which lacks the spins' part, up to 22% too low (4)."}, "notes": ["The force constants are from frozen waves at 6 distinct wavevectors, on a superlattice that is at least 12 Å across.", "The LO–TO splitting is from Born charges and ε∞ found by perturbation theory with PBEsol+U, on the crystal as relaxed in PBEsol+U, with a U of 3.9 eV on Mn, so the longitudinal modes and the highest frequency are less sure than the rest.", "The optical frequencies at Γ are without the shift of the longitudinal modes.", "The sums over the modes are given whether or not the crystal survives to each temperature, and leave out anharmonicity, thermal expansion and the spins' part.", "An instability between the calculated wavevectors could be missed, as could a weak one to a uniform strain.", "The Debye temperature is that of a Debye spectrum with the same mean frequency, and can lie far from the usual one, which rests on the sound waves.", "The dispersion's lines are in the reciprocal axes of the conventional cell, and run from Γ up to the wave that doubles the primitive cell. A point with * is interpolated, which is least sure for the lowest branches, and can make a real mode imaginary. At ζ = 0 the longitudinal modes have their shift for that direction.", "The remaining notes are on the crystal's structure and ground state.", "In our tests on five chlorides and bromides, the gap in r²SCAN with a U was up to 1.5 eV too narrow. We have tested no fluoride, whose gap may be several eV too narrow.", "r²SCAN+U can choose the wrong magnetic order, or give one to a crystal that really has none."], "caution": "The crystal's structure or ground state is in some doubt; see the notes after the results.", "structure": {"origin_choice": 2, "cell": {"a": 7.973, "c": 6.333}, "sites": [["Cs", "2a", 0.25, 0.75, 0], ["Cs", "2c", 0.25, 0.25, 0.0574], ["Mn", "4e", 0, 0, 0.5], ["F", "8g", 0.0033, 0.7324, 0.5517], ["F", "8g", 0.0253, 0.4653, 0.784]], "relaxed_in": "r²SCAN+U (U = 1.7 eV on Mn)", "starting_structure": "a calculated one from the Materials Project"}, "values": {"has_imaginary_modes": false, "highest_frequency_cm-1": 687, "optical_frequencies_at_gamma_cm-1": [26, 41, 41, 41, 43, 61, 69, 69, 74, 74, 76, 76, 82, 82, 83, 86, 89, 92, 92, 96, 96, 127, 154, 154, 160, 162, 163, 164, 164, 165, 165, 166, 178, 178, 181, 186, 224, 229, 242, 242, 246, 253, 259, 259, 276, 277, 277, 278, 281, 309, 309, 325, 325, 375, 434, 434, 455, 534, 534, 535, 535, 539, 540, 542, 544, 592, 598, 598, 605], "highest_longitudinal_frequency_at_gamma_cm-1": 678, "frequencies_at_zone_boundary_cm-1": {"X": [32, 32, 36, 36, 45, 45, 60, 60, 68, 68, 71, 71, 73, 73, 79, 79, 82, 82, 88, 88, 96, 96, 115, 115, 141, 141, 146, 146, 159, 159, 162, 162, 164, 164, 172, 172, 179, 179, 201, 201, 241, 241, 253, 253, 265, 265, 276, 276, 279, 279, 283, 283, 310, 310, 317, 317, 404, 404, 448, 448, 519, 519, 537, 537, 541, 541, 582, 582, 595, 595, 602, 602], "Z": [37, 39, 41, 41, 41, 45, 45, 53, 53, 58, 64, 64, 68, 77, 77, 80, 86, 86, 86, 88, 93, 97, 119, 119, 139, 154, 154, 161, 162, 162, 164, 164, 166, 168, 168, 174, 177, 177, 178, 222, 234, 243, 244, 244, 251, 263, 263, 275, 275, 288, 288, 288, 310, 310, 315, 317, 375, 420, 420, 434, 528, 528, 533, 534, 534, 539, 539, 539, 618, 622, 622, 687], "M": [37, 37, 51, 51, 58, 58, 58, 58, 66, 66, 67, 67, 70, 70, 75, 75, 89, 89, 102, 102, 108, 108, 124, 124, 144, 144, 147, 147, 151, 151, 152, 152, 161, 161, 161, 161, 189, 189, 191, 191, 256, 256, 257, 257, 272, 272, 277, 277, 279, 279, 286, 286, 303, 303, 304, 304, 422, 422, 422, 422, 516, 516, 516, 516, 579, 579, 579, 579, 598, 598, 600, 600], "R": [40, 40, 44, 44, 49, 49, 59, 59, 65, 65, 66, 66, 77, 77, 82, 82, 86, 86, 97, 97, 99, 99, 118, 118, 138, 138, 145, 145, 160, 160, 164, 164, 170, 170, 171, 171, 175, 175, 201, 201, 244, 244, 255, 255, 264, 264, 272, 272, 282, 282, 286, 286, 299, 299, 314, 314, 399, 399, 427, 427, 497, 497, 535, 535, 536, 536, 576, 576, 620, 620, 648, 648], "A": [41, 41, 48, 48, 56, 56, 58, 58, 64, 64, 68, 68, 82, 82, 85, 85, 93, 93, 102, 102, 107, 107, 124, 124, 141, 141, 141, 141, 149, 149, 150, 150, 170, 170, 173, 173, 191, 191, 191, 191, 258, 258, 258, 258, 269, 269, 269, 269, 283, 283, 285, 285, 299, 299, 300, 300, 412, 412, 414, 414, 499, 499, 499, 499, 576, 576, 576, 576, 632, 632, 633, 633]}, "dispersion_cm-1": {"(ζ, 0, 0)": {"ζ = 0": [0, 0, 0, 26, 41, 41, 41, 43, 61, 69, 74, 74, 74, 76, 82, 82, 83, 84, 86, 89, 92, 92, 96, 97, 127, 154, 154, 160, 162, 163, 164, 164, 165, 165, 166, 178, 179, 181, 186, 224, 229, 242, 246, 253, 256, 259, 276, 277, 277, 278, 281, 296, 309, 313, 325, 325, 375, 434, 434, 455, 533, 535, 535, 539, 540, 542, 544, 580, 592, 598, 602, 605], "ζ = 1/4*": [19, 20, 30, 40, 41, 44, 49, 57, 60, 69, 70, 71, 74, 74, 78, 80, 83, 84, 88, 90, 93, 96, 111, 113, 120, 134, 157, 159, 160, 161, 164, 164, 164, 166, 173, 178, 178, 180, 186, 216, 234, 244, 250, 256, 257, 260, 275, 276, 277, 278, 281, 299, 304, 311, 320, 323, 383, 425, 439, 454, 520, 531, 534, 538, 540, 543, 564, 584, 593, 597, 602, 604], "ζ = 1/2": [32, 32, 36, 36, 45, 45, 60, 60, 68, 68, 71, 71, 73, 73, 79, 79, 82, 82, 88, 88, 96, 96, 115, 115, 141, 141, 146, 146, 159, 159, 162, 162, 164, 164, 172, 172, 179, 179, 201, 201, 241, 241, 253, 253, 265, 265, 276, 276, 279, 279, 283, 283, 310, 310, 317, 317, 404, 404, 448, 448, 519, 519, 537, 537, 541, 541, 582, 582, 595, 595, 602, 602]}, "(ζ, ζ, 0)": {"ζ = 0": [0, 0, 0, 26, 41, 41, 41, 43, 61, 69, 74, 74, 74, 76, 82, 82, 83, 84, 86, 89, 92, 92, 96, 97, 127, 154, 154, 160, 162, 163, 164, 164, 165, 165, 166, 178, 179, 181, 186, 224, 229, 242, 246, 253, 256, 259, 276, 277, 277, 278, 281, 296, 309, 313, 325, 325, 375, 434, 434, 455, 533, 535, 535, 539, 540, 542, 544, 580, 592, 598, 602, 605], "ζ = 1/4*": [27, 30, 40, 41, 48, 49, 52, 59, 65, 68, 69, 69, 72, 76, 79, 80, 83, 86, 89, 93, 104, 107, 108, 114, 117, 136, 141, 159, 161, 161, 161, 162, 165, 170, 171, 173, 176, 182, 185, 211, 239, 252, 256, 257, 260, 260, 272, 278, 279, 279, 280, 295, 305, 307, 317, 318, 391, 430, 430, 447, 518, 520, 520, 528, 564, 564, 565, 583, 594, 598, 601, 603], "ζ = 1/2": [37, 37, 51, 51, 58, 58, 58, 58, 66, 66, 67, 67, 70, 70, 75, 75, 89, 89, 102, 102, 108, 108, 124, 124, 144, 144, 147, 147, 151, 151, 152, 152, 161, 161, 161, 161, 189, 189, 191, 191, 256, 256, 257, 257, 272, 272, 277, 277, 279, 279, 286, 286, 303, 303, 304, 304, 422, 422, 422, 422, 516, 516, 516, 516, 579, 579, 579, 579, 598, 598, 600, 600]}, "(0, 0, ζ)": {"ζ = 0": [0, 0, 0, 26, 41, 41, 43, 43, 61, 69, 69, 74, 74, 76, 76, 82, 83, 85, 86, 92, 92, 96, 96, 117, 127, 154, 154, 160, 162, 163, 164, 164, 165, 165, 166, 178, 178, 181, 186, 224, 229, 242, 242, 246, 253, 259, 259, 276, 277, 277, 278, 282, 309, 309, 325, 327, 375, 434, 434, 455, 533, 533, 535, 535, 539, 542, 542, 544, 592, 598, 598, 678], "ζ = 1/4*": [25, 25, 31, 41, 43, 43, 43, 49, 61, 62, 62, 68, 68, 78, 79, 79, 83, 84, 87, 87, 87, 110, 110, 114, 133, 154, 154, 162, 163, 163, 163, 164, 165, 165, 167, 177, 177, 179, 181, 223, 231, 243, 243, 244, 252, 260, 260, 276, 276, 282, 283, 285, 310, 310, 321, 322, 375, 427, 427, 444, 531, 531, 534, 534, 536, 540, 541, 541, 606, 611, 611, 682], "ζ = 1/2": [37, 39, 41, 41, 41, 45, 45, 53, 53, 58, 64, 64, 68, 77, 77, 80, 86, 86, 86, 88, 93, 97, 119, 119, 139, 154, 154, 161, 162, 162, 164, 164, 166, 168, 168, 174, 177, 177, 178, 222, 234, 243, 244, 244, 251, 263, 263, 275, 275, 288, 288, 288, 310, 310, 315, 317, 375, 420, 420, 434, 528, 528, 533, 534, 534, 539, 539, 539, 618, 622, 622, 687]}}, "density_of_states": {"bin_width_cm-1": 40, "percent_of_modes": [3, 17, 12, 8, 14, 2, 12, 9, 0, 1, 4, 1, 4, 4, 4, 4, 1, 0]}, "mean_frequency_cm-1": 240, "mean_frequency_by_element_cm-1": {"Cs": 61, "Mn": 302, "F": 269}, "debye_temperature_of_the_mean_frequency_K": 460, "widest_gap_cm-1": 48, "branch_groups": [{"branches": 56, "range_cm-1": [0, 327], "kinetic_energy_percent": {"F": 63, "Cs": 21, "Mn": 15}}, {"branches": 4, "range_cm-1": [375, 455], "kinetic_energy_percent": {"F": 99}}, {"branches": 8, "range_cm-1": [497, 585], "kinetic_energy_percent": {"F": 80, "Mn": 20}}, {"branches": 4, "range_cm-1": [592, 687], "kinetic_energy_percent": {"F": 57, "Mn": 43}}], "zero_point_energy_meV_per_atom": 44.6, "vibrational_free_energy_meV_per_atom": {"50 K": 44, "100 K": 40, "200 K": 22, "298 K": -5, "600 K": -129, "1000 K": -351}, "vibrational_entropy_J_per_K_mol_atoms": {"50 K": 4.5, "100 K": 11.4, "200 K": 22.6, "298 K": 30.7, "600 K": 46.7, "1000 K": 59.2}, "isochoric_heat_capacity_J_per_K_mol_atoms": {"50 K": 7.1, "100 K": 13.0, "200 K": 19.0, "298 K": 21.6, "600 K": 23.9, "1000 K": 24.6}, "isochoric_specific_heat_at_298_K_J_per_g_K": 0.491, "mean_on_site_force_constant_N_per_m": {"Cs": 34, "Mn": 413, "F": 112}, "rms_displacement_along_one_axis_at_298_K_Å": {"Cs": 0.144, "Mn": 0.091, "F": 0.146}, "rms_displacement_along_one_axis_at_0_K_Å": {"Cs": 0.048, "Mn": 0.042, "F": 0.072}, "rms_displacement_by_axis_at_298_K_Å": {"Cs": {"c": 0.167, "perpendicular to c": 0.131}, "Mn": {"c": 0.096, "perpendicular to c": 0.088}, "F": {"c": 0.145, "perpendicular to c": 0.147}}}, "ground_state": {"method": "r²SCAN+U", "program": "dft", "energy_above_hull_meV_per_atom": 0, "magnetic_order": "ferromagnetic", "kind_of_order_is_decided_in_this_method": false}, "notes_on_the_results": {"notes": ["The zone's boundary is listed only where a wave doubles the cell. The softest mode there has 84% of its kinetic energy on Cs and 11% on F. Cs moves furthest.", "The forces are those of its calculated ferromagnetic order at 0 K.", "The remaining notes are on the crystal's structure and ground state.", "The magnetic order is undecided, since the lowest states are too close to rank with confidence.", "The gap depends on the order: in r²SCAN+U and on the same k-points, another state, with opposed spins and no net moment, has a gap that is 0.09 eV wider."]}, "run_times": {"this_property": ["r²SCAN+U single point, 88 runs (spin-polarised): from 20 s (24 atoms, 64 k-points) to 85 s (48 atoms, 32 k-points) on 16 vCPUs (AMD EPYC), summing to 87 min.", "PBEsol+U single point, 4 runs (24 atoms, spin-polarised): from 14 s (3×3×3 k-mesh, light settings) to 18 s (24 k-points) on 4 vCPUs (AMD EPYC), summing to 64 s.", "PBEsol+U single point (24 atoms, 96 k-points, spin-polarised): 15 s on 16 vCPUs (AMD EPYC).", "PBEsol+U search for the lowest filling of the orbitals, 2 runs (24 atoms, 8 k-points, spin-polarised, light settings): 13 to 17 s each on 4 vCPUs (AMD EPYC).", "PBEsol+U relaxation (24 atoms, 24 k-points, spin-polarised, 7 steps): 18 s on 16 vCPUs (AMD EPYC).", "PBEsol+U single point with band energies, 3 runs (24 atoms, 96 k-points, spin-polarised): from 16 s (bands at 19 k-points) to 18 s (bands at 28 k-points) on 16 vCPUs (AMD EPYC), summing to 51 s.", "PBEsol+U DFPT permittivity and Born charges with their ground state (24 atoms, 48 k-points, further k-points of its own for the field's response, spin-polarised): 68 s on 16 vCPUs (AMD EPYC).", "phonopy, phonon spectrum and thermal properties from given force constants (24 atoms): 4 s on 4 vCPUs (AMD EPYC).", "phonopy, phonon density of states from given force constants (24 atoms): 2 s on 4 vCPUs (AMD EPYC).", "phonopy, phonon dispersion from given force constants (24 atoms): 2 s on 4 vCPUs (AMD EPYC).", "Together these used 24 vCPU-hours."]}}